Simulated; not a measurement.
{"formula": "In3Ga2Bi2", "space_group": "C2/m", "property": "optical response and colour of a metal", "method": {"name": "r²SCAN+rVV10", "program": "dft", "known_error": "In our tests on 21 metals, its reflectance near 633 nm missed the measured one by 4 percentage points in the median, but by 19 to 28 in copper, TiN and AuAl₂, and in an earlier test by 38 in VN."}, "notes": ["The spectrum is that of independent particles, without local fields or spin–orbit coupling. The free electrons' damping isn't calculated, but taken as 0.1 eV. The transitions between bands are smeared by 0.1 eV, and their lifetimes, which would smooth peaks and dips, are left out.", "A reflectance is a flat surface's at normal incidence, and the colour is that of its mirror reflection in daylight. They and ε are means over polarisations. The film is free-standing and has that mean ε, and the sunlight is AM1.5G. The sphere is far smaller than the wavelength, and a value for a range is a mean over photon energy.", "The lowest plasmon is taken as the first energy at which ε₁ rises through zero with an ε₂ under 2, or under 5 if that zero is sharp. The strongest peak of energy loss can lie far higher. Over 8 eV ε₁ often grazes zero, so the plasmon can be many eV wide, and another zero could have counted. Its energy hasn't been tested against measurement."], "structure": {"cell": {"a": 17.826, "b": 4.349, "c": 5.075, "beta": 102.4}, "sites": [["In", "2a", 0, 0, 0], ["In", "4i", 0.3208, 0, 0.8602], ["Ga", "4i", 0.4451, 0, 0.6184], ["Bi", "4i", 0.147, 0, 0.6826]], "relaxed_in": "r²SCAN+rVV10", "starting_structure": "a calculated one from the Alexandria database"}, "values": {"unscreened_plasma_energy_of_free_electrons_eV": 5.52, "least_unscreened_plasma_energy_over_polarisations_eV": 4.91, "polarisation_of_plasmon_and_onset": "in the direction in which the crystal conducts best", "lowest_plasmon_eV": 12.49, "interband_onset_eV": null, "reflectance_percent": {"450 nm": 76, "550 nm": 75, "633 nm": 75, "650 nm": 75}, "permittivity_at_633_nm": {"ε1": -23, "ε2": 32}, "interband_ε2": {"0.5 eV": 90, "0.75 eV": 72, "1 eV": 69, "1.25 eV": 55, "1.5 eV": 49, "2 eV": 30, "3 eV": 11, "5 eV": 3.3}, "plasmonic_quality_−ε1/ε2_at_633_nm": 0.71, "colour_CIELAB": {"L*": 90, "a*": 0, "b*": -1, "C*": 1}, "sunlight_absorbed_by_an_opaque_piece_percent": 25, "daylight_through_a_10_nm_film_percent": 13, "width_of_hyperbolic_range_eV": 0.0, "absorption_of_a_small_sphere_in_water_um2_per_um3": {"400 to 700 nm": 8.4, "700 to 1350 nm": 2.5}, "mean_interband_ε2_from_800_to_2500_nm": 65}, "ground_state": {"method": "r²SCAN+rVV10", "program": "dft", "energy_above_hull_meV_per_atom": 86, "magnetic_order": "none"}, "notes_on_the_results": {"notes": ["The free electrons' plasma energy is 5.52 eV (6.2 at 42° from a, 5.4 along b and 4.9 at 30° from c). The plasmon is given for light polarised in the direction in which the crystal conducts best. With the transitions between bands, the lowest plasmon lies at 12.49 eV, where that polarisation's ε₁ rises through zero and ε₂, with the free electrons' part, is 0.31.", "For light polarised in the direction in which the crystal conducts best, the ε₂ of the transitions between bands is already over 1 at 0.3 eV, the lowest energy that is looked at, so no onset is given. A clear window, in which it stays under 1 just above the plasmon, is looked for only where the plasmon lies under 5 eV.", "At 633 nm, depending on the polarisation, the reflectance runs from 69 to 79%, a contrast of 10 points.", "The absorption of a small sphere of it in water has no strong, clear peak between 0.5 and 5 eV, but rises to 103 μm² per μm³ by 5 eV. The sphere's plasmon needs ε₁ near −3.5 and a small ε₂."]}, "run_times": {"this_property": ["r²SCAN+rVV10 single point with independent-particle optics (7 atoms, 336 k-points, 168-point k-mesh for the optics, 102 bands, k·p interpolation between the k-points): 31 s on 16 vCPUs (AMD EPYC)."]}}